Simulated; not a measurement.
{"material": "W on AlGaSb₂(001)", "family": "semiconductors under one contact", "design": {"semiconductor": "AlGaSb2", "face": "(001)", "contact": "W"}, "name": "W on AlGaSb₂(001)", "semiconductor": "AlGaSb2", "semiconductor_face": "(001)", "contact": "W", "contact_structure": "bcc", "contact_space_group": "Im-3m", "spin": "none, so any magnetic order is left out", "terminating_element": null, "segregated_element": null, "method": "Periodic cells of alternating semiconductor and contact, each with two interfaces and its own orientation of the contact, which takes the strain. The learned potential PET-MAD chose each cell's endings and arrangement. Our DFT code then relaxed all but the semiconductor's middle in r²SCAN (PAW, 480 eV). A barrier joins r²SCAN's Fermi level to the bulk's HSE06 band edges through the electrostatic potential in that middle, with spin–orbit coupling in the valence edge. It and the interface energy are means of the cell's two interfaces. The interface energy is against the bulk semiconductor and the strained contact, whose strain energy is the learned potential's, at the chemical potentials given, which are in the middle of any range that is left free, and against the pure element for any added atoms. That with no reservoir has each cell at the potentials that favour it least, of those that the two crystals allow with the difference between the two mixed elements held as given. A relaxation has settled once its forces are under 0.12 eV/Å and the next step promises under 0.03 eV, or once they are under 0.35 eV/Å and two steps have gained under 0.03 eV.", "check_against_measurements": {"summary": "The calculated electron barriers were compared with 84 published values, for cleanly laid metals and a few silicides on 16 semiconductors, and their difference between two semiconductors under one contact was 0.42 eV off (root mean square), or 0.38 eV without two partly finished cases. Diamond, SiC, GaN and ZnO were then set aside, as their barriers had been 0.6 to 1.2 eV off in separate checks of changing the contact, and on the other eleven it was 0.30 eV off, against 0.58 eV for predicting none, with barriers that were 0.16 eV too low on average, and nearly 0.4 eV on ZnS, ZnTe and CdTe. The difference between two contacts on one III–V crystal was worse than predicting none, and so was that between two nitrides or other such compounds on Si or Ge. On Ge, counting a later comparison, six of the seven contacts that were calculated under 0.35 eV measure 0.49 to 0.60. The ordered alloys, InAs, GaSb, AlSb, AlP, BP, BAs, BeTe, CdSe, the polar faces of CdS, compound contacts on any of these but Si and Ge, hole barriers, interface energies and the effect of changing the face are unchecked.", "properties": {"electron barrier": {"bar": "missed, with an error in a change of 0.42 eV, against a bar of 0.40 and 1.50 for predicting no change, once two partly finished cases are counted", "least_change_taken_as_resolved": "0.45 eV"}}, "failed": {"a barrier's change between two contacts on one III–V crystal": "an error in a change of 0.22 eV, against a bar of 0.40 and 0.17 for predicting no change", "a barrier's change between two nitrides or other such compounds on Si or Ge": "an error in a change of 0.36 eV, against a bar of 0.40 and 0.26 for predicting no change"}}, "notes": ["every interface is clean and at 0 K; the search lets the outer 3 to 4 Å of each crystal mix, which for a reactive metal can take up most or all of the contact, as that may be only 11 Å thick", "the search is short and can miss the lowest arrangement, and the barriers have no image lowering or band bending", "the k-mesh is shifted to leave out the zone's centre, so states at a band's very edge aren't sampled; a negative barrier means that the Fermi level lies in the band, and its size is rough", "VASP supplied the band edges' small steps from the k-mesh to the true extrema, and the spin–orbit shift", "the two mixed elements' chemical potentials differ as the energies of formation of AlSb and GaSb do, or as nearly as the contact allows", "AlGaSb₂ is an ordered crystal, which stands for the alloy with equal parts", "a parent compound's calculated gap is 0.2 to 0.4 eV too narrow, so this crystal's is probably narrower than the real alloy's"], "caution": "Some of these results are doubtful; see the notes after them.", "electron_barrier_eV": 0.61, "hole_barrier_eV": 0.24, "hse06_band_gap_eV": 0.85, "interface_energy_J_per_m2": 1.74, "interface_energy_with_no_reservoir_J_per_m2": 1.79, "values_are": "means over the cells", "cells_without_a_result": 0, "barrier_standard_error_eV": 0.11, "barrier_standard_error_is": "from these cells' scatter", "chemical_potentials_against_the_elements_eV": {"Al": -0.3, "Ga": -0.23, "Sb": -0.23, "W": 0.0}, "cells": [{"contact_face": "(110)", "contact_strains_percent": [3.1, -2.8], "area_angstrom2": 57.0, "formula": "Al15Ga12Sb27W48", "electron_barrier_eV": 0.75, "hole_barrier_eV": 0.1, "interface_energy_J_per_m2": 1.65, "rough_electron_barriers_at_the_semiconductors_upper_and_lower_faces_from_the_field_in_its_middle_eV": [0.87, 0.63], "k_mesh": [4, 4, 1], "largest_force_eV_per_angstrom": 0.06, "relaxation_settled": true, "thickest_mixed_layer_angstrom": 0.0, "contact_atoms": 48, "contact_atoms_over_3.6_angstrom_from_the_semiconductors": 32, "structure_from_the_learned_potential": {"lattice_angstrom": [[4.358, 4.358, 0.0], [-8.716, 4.358, 0.0], [1.229, -3.177, 40.36]], "species": ["W", "W", "W", "W", "W", "W", "W", "W", "W", "W", "W", "W", "W", "W", "W", "W", "Al", "Al", "Al", "Sb", "Sb", "Sb", "Sb", "Sb", "Sb", "Ga", "Ga", "Ga", "Sb", "Sb", "Sb", "Al", "Al", "Al", "Sb", "Sb", "Sb", "Ga", "Ga", "Ga", "Sb", "Sb", "Sb", "Al", "Al", "Al", "Sb", "Sb", "Sb", "Ga", "Ga", "Ga", "Sb", "Sb", "Sb", "Al", "Al", "Al", "Sb", "Sb", "Sb", "Ga", "Ga", "Ga", "Sb", "Sb", "Sb", "Al", "Al", "Al", "W", "W", "W", "W", "W", "W", "W", "W", "W", "W", "W", "W", "W", "W", "W", "W", "W", "W", "W", "W", "W", "W", "W", "W", "W", "W", "W", "W", "W", "W", "W", "W"], "cartesian_positions_angstrom": [[-0.626, 5.807, -16.173], [-2.796, 3.626, -16.157], [-3.347, 6.345, -16.151], [-5.529, 4.171, -16.14], [-0.086, 3.082, -16.141], [-6.078, 6.895, -16.139], [-8.253, 4.714, -16.137], [2.102, 5.258, -16.129], [-3.881, 2.54, -14.005], [-4.965, 7.948, -13.97], [-1.709, 4.734, -13.962], [-7.206, 5.823, -13.962], [-4.455, 5.237, -13.88], [0.973, 4.188, -13.872], [-2.241, 7.428, -13.86], [-1.186, 1.966, -13.829], [-0.659, 5.949, -11.854], [-3.864, 6.815, -11.765], [0.522, 2.52, -11.667], [-2.757, 3.608, -11.672], [-6.169, 4.78, -11.588], [2.647, 4.507, -11.582], [-0.557, 2.232, -9.235], [-0.686, 6.444, -9.173], [-3.626, 6.541, -9.12], [-4.354, 4.33, -7.736], [0.043, 0.087, -7.758], [-0.018, 4.298, -7.696], [-6.537, 4.358, -6.152], [2.179, 4.358, -6.152], [-2.179, 4.358, -6.152], [-2.179, 6.537, -4.608], [-6.537, 6.537, -4.608], [-2.179, 2.179, -4.608], [-4.358, 2.179, -3.064], [-4.358, 6.537, -3.064], [0.0, 2.179, -3.064], [-4.358, 4.358, -1.532], [0.0, 0.0, -1.532], [0.0, 4.358, -1.532], [-6.537, 4.358, 0.0], [2.179, 4.358, 0.0], [-2.179, 4.358, 0.0], [-2.179, 6.537, 1.544], [-6.537, 6.537, 1.544], [-2.179, 2.179, 1.544], [-4.358, 2.179, 3.088], [-4.358, 6.537, 3.088], [0.0, 2.179, 3.088], [-4.358, 4.358, 4.62], [0.0, 0.0, 4.62], [0.0, 4.358, 4.62], [-6.537, 4.358, 6.152], [2.179, 4.358, 6.152], [-2.179, 4.358, 6.152], [-2.118, 6.572, 7.694], [-6.526, 6.533, 7.708], [-2.239, 2.148, 7.7], [-4.299, 6.529, 9.202], [-0.046, 2.218, 9.213], [-4.355, 2.209, 9.34], [-0.923, 4.354, 10.625], [-3.478, 4.432, 10.672], [4.297, 4.378, 10.714], [1.625, 1.653, 12.889], [-2.525, 1.482, 12.909], [-1.594, 7.005, 13.003], [-0.436, 3.751, 13.03], [-4.824, 8.014, 13.084], [-3.861, 4.845, 13.145], [-2.131, 3.189, 15.218], [0.08, 5.37, 15.215], [-7.545, 4.282, 15.22], [-5.378, 6.417, 15.229], [-2.668, 5.884, 15.311], [0.595, 2.654, 15.315], [2.816, 4.796, 15.319], [-4.84, 3.706, 15.341], [-3.203, 2.08, 17.481], [-6.475, 5.349, 17.484], [-0.48, 1.541, 17.491], [1.699, 3.717, 17.492], [-1.027, 4.265, 17.494], [-4.292, 7.528, 17.496], [-1.573, 6.981, 17.5], [-3.749, 4.805, 17.52], [-2.116, 3.169, 19.73], [0.608, 2.625, 19.733], [0.063, 5.349, 19.728], [-4.842, 3.715, 19.74], [-5.388, 6.441, 19.731], [2.785, 4.806, 19.733], [-2.663, 5.894, 19.742], [-7.566, 4.261, 19.73], [-1.032, 4.263, 21.979], [1.695, 3.715, 21.969], [-3.21, 2.083, 21.981], [-3.756, 4.806, 21.979], [-4.296, 7.527, 21.983], [-0.483, 1.536, 21.968], [-1.575, 6.983, 21.979], [-6.475, 5.348, 21.983]]}, "structure_relaxed_in_r2scan": {"lattice_angstrom": [[4.358, 4.358, 0.0], [-8.716, 4.358, 0.0], [1.311, -3.066, 40.411]], "species": ["W", "W", "W", "W", "W", "W", "W", "W", "W", "W", "W", "W", "W", "W", "W", "W", "Al", "Al", "Al", "Sb", "Sb", "Sb", "Sb", "Sb", "Sb", "Ga", "Ga", "Ga", "Sb", "Sb", "Sb", "Al", "Al", "Al", "Sb", "Sb", "Sb", "Ga", "Ga", "Ga", "Sb", "Sb", "Sb", "Al", "Al", "Al", "Sb", "Sb", "Sb", "Ga", "Ga", "Ga", "Sb", "Sb", "Sb", "Al", "Al", "Al", "Sb", "Sb", "Sb", "Ga", "Ga", "Ga", "Sb", "Sb", "Sb", "Al", "Al", "Al", "W", "W", "W", "W", "W", "W", "W", "W", "W", "W", "W", "W", "W", "W", "W", "W", "W", "W", "W", "W", "W", "W", "W", "W", "W", "W", "W", "W", "W", "W", "W", "W"], "cartesian_positions_angstrom": [[-0.713, 5.8, -16.164], [-2.881, 3.621, -16.158], [-3.417, 6.334, -16.153], [-5.607, 4.168, -16.144], [-0.174, 3.086, -16.146], [-6.157, 6.895, -16.148], [-8.333, 4.712, -16.152], [2.022, 5.254, -16.138], [-3.952, 2.543, -13.982], [-5.044, 7.949, -13.963], [-1.778, 4.735, -13.907], [-7.277, 5.819, -13.96], [-4.55, 5.241, -13.916], [0.911, 4.182, -13.9], [-2.334, 7.446, -13.884], [-1.256, 1.95, -13.854], [-0.788, 6.032, -11.824], [-3.869, 6.74, -11.781], [0.349, 2.559, -11.707], [-2.824, 3.57, -11.653], [-6.225, 4.786, -11.608], [2.552, 4.514, -11.603], [-0.552, 2.237, -9.211], [-0.746, 6.438, -9.128], [-3.658, 6.541, -9.107], [-4.361, 4.32, -7.726], [0.041, 0.096, -7.734], [-0.016, 4.288, -7.676], [-6.537, 4.358, -6.152], [2.179, 4.358, -6.152], [-2.179, 4.358, -6.152], [-2.179, 6.537, -4.608], [-6.537, 6.537, -4.608], [-2.179, 2.179, -4.608], [-4.358, 2.179, -3.064], [-4.358, 6.537, -3.064], [0.0, 2.179, -3.064], [-4.358, 4.358, -1.532], [0.0, 0.0, -1.532], [0.0, 4.358, -1.532], [-6.537, 4.358, 0.0], [2.179, 4.358, 0.0], [-2.179, 4.358, 0.0], [-2.179, 6.537, 1.544], [-6.537, 6.537, 1.544], [-2.179, 2.179, 1.544], [-4.358, 2.179, 3.088], [-4.358, 6.537, 3.088], [0.0, 2.179, 3.088], [-4.358, 4.358, 4.62], [0.0, 0.0, 4.62], [0.0, 4.358, 4.62], [-6.537, 4.358, 6.152], [2.179, 4.358, 6.152], [-2.179, 4.358, 6.152], [-2.118, 6.569, 7.684], [-6.554, 6.528, 7.696], [-2.208, 2.144, 7.704], [-4.316, 6.471, 9.173], [-0.034, 2.169, 9.268], [-4.35, 2.187, 9.312], [-0.833, 4.349, 10.653], [-3.565, 4.394, 10.689], [4.252, 4.274, 10.701], [1.713, 1.826, 12.97], [-2.592, 1.606, 12.999], [-1.69, 7.268, 13.019], [-0.619, 4.048, 13.152], [-4.761, 8.176, 13.143], [-3.708, 4.745, 13.187], [-2.123, 3.284, 15.292], [0.092, 5.487, 15.313], [-7.559, 4.416, 15.275], [-5.379, 6.544, 15.289], [-2.676, 5.997, 15.3], [0.573, 2.762, 15.336], [2.791, 4.895, 15.355], [-4.86, 3.821, 15.376], [-3.212, 2.195, 17.542], [-6.479, 5.462, 17.53], [-0.481, 1.649, 17.545], [1.694, 3.824, 17.541], [-1.038, 4.381, 17.548], [-4.291, 7.633, 17.54], [-1.58, 7.097, 17.551], [-3.746, 4.923, 17.559], [-2.119, 3.28, 19.781], [0.604, 2.736, 19.777], [0.059, 5.459, 19.778], [-4.843, 3.827, 19.782], [-5.386, 6.552, 19.777], [2.784, 4.915, 19.778], [-2.667, 6.007, 19.79], [-7.564, 4.369, 19.778], [-1.03, 4.372, 22.024], [1.696, 3.824, 22.022], [-3.208, 2.19, 22.028], [-3.751, 4.913, 22.027], [-4.302, 7.639, 22.028], [-0.482, 1.647, 22.014], [-1.576, 7.093, 22.026], [-6.478, 5.458, 22.028]]}}, {"contact_face": "(100)", "contact_strains_percent": [2.5, 2.5], "area_angstrom2": 95.0, "formula": "Al25Ga20Sb45W81", "electron_barrier_eV": 0.59, "hole_barrier_eV": 0.26, "interface_energy_J_per_m2": 1.72, "rough_electron_barriers_at_the_semiconductors_upper_and_lower_faces_from_the_field_in_its_middle_eV": [0.71, 0.47], "k_mesh": [4, 4, 1], "largest_force_eV_per_angstrom": 0.055, "relaxation_settled": true, "thickest_mixed_layer_angstrom": 0.0, "contact_atoms": 81, "contact_atoms_over_3.6_angstrom_from_the_semiconductors": 45, "structure_from_the_learned_potential": {"lattice_angstrom": [[4.358, 8.716, 0.0], [-8.716, 4.358, 0.0], [1.527, -1.202, 40.562]], "species": ["W", "W", "W", "W", "W", "W", "W", "W", "W", "W", "W", "W", "W", "W", "W", "W", "W", "W", "W", "W", "W", "W", "W", "W", "W", "W", "W", "Al", "Al", "Al", "Al", "Sb", "Sb", "Sb", "Sb", "Sb", "Al", "Al", "Sb", "Sb", "Sb", "Sb", "Sb", "Ga", "Ga", "Ga", "Ga", "Ga", "Sb", "Sb", "Sb", "Sb", "Sb", "Al", "Al", "Al", "Al", "Al", "Sb", "Sb", "Sb", "Sb", "Sb", "Ga", "Ga", "Ga", "Ga", "Ga", "Sb", "Sb", "Sb", "Sb", "Sb", "Al", "Al", "Al", "Al", "Al", "Sb", "Sb", "Sb", "Sb", "Sb", "Ga", "Ga", "Ga", "Ga", "Ga", "Sb", "Sb", "Sb", "Sb", "Sb", "Al", "Al", "Al", "Al", "Al", "Sb", "Sb", "Sb", "Sb", "Sb", "Ga", "Ga", "Ga", "Ga", "Ga", "Sb", "Sb", "Sb", "Sb", "Sb", "Al", "Al", "Al", "Al", "W", "W", "W", "W", "W", "W", "W", "W", "W", "W", "W", "W", "W", "W", "W", "W", "W", "W", "W", "W", "W", "W", "W", "W", "W", "W", "W", "W", "W", "W", "W", "W", "W", "W", "W", "W", "W", "W", "W", "W", "W", "W", "W", "W", "W", "W", "W", "W", "W", "W", "W", "W", "W", "W"], "cartesian_positions_angstrom": [[-7.458, 6.355, -16.729], [-1.654, 3.447, -16.724], [-0.196, 6.361, -16.711], [-6.003, 9.268, -16.716], [-4.557, 4.896, -16.713], [-3.1, 7.814, -16.71], [-4.553, 12.166, -16.707], [1.249, 9.262, -16.696], [-1.651, 10.714, -16.67], [-2.368, 5.635, -15.149], [-5.288, 7.078, -15.149], [0.535, 4.187, -15.149], [-0.918, 1.267, -15.136], [-6.736, 4.17, -15.125], [1.981, 7.09, -15.126], [-3.847, 2.716, -15.113], [-3.824, 10.005, -15.111], [-0.922, 8.544, -15.104], [-7.444, 6.379, -13.694], [-1.629, 3.446, -13.7], [-0.186, 6.336, -13.677], [-3.091, 7.797, -13.676], [-4.584, 4.894, -13.666], [-6.026, 9.266, -13.663], [-4.529, 12.217, -13.654], [1.236, 9.241, -13.617], [-1.688, 10.751, -13.474], [-3.938, 9.946, -12.208], [-3.745, 2.68, -12.183], [-5.207, 7.134, -12.188], [-0.956, 1.372, -12.166], [-2.458, 5.473, -12.028], [2.099, 7.092, -11.953], [-0.979, 8.506, -11.929], [0.576, 4.064, -11.908], [-6.778, 4.419, -11.864], [-1.825, 10.873, -10.534], [-2.076, 6.885, -9.803], [-4.235, 10.79, -9.353], [-0.684, 2.07, -9.331], [-4.66, 6.69, -9.276], [-3.806, 2.279, -9.22], [0.393, 6.498, -9.098], [-4.356, 4.451, -7.737], [-4.375, 8.772, -7.673], [-0.018, -0.027, -7.789], [-0.032, 4.266, -7.718], [0.041, 8.73, -7.673], [-6.537, 4.358, -6.152], [2.179, 4.358, -6.152], [2.179, 8.716, -6.152], [-2.179, 4.358, -6.152], [-2.179, 8.716, -6.152], [-2.179, 10.896, -4.608], [-6.537, 6.537, -4.608], [2.179, 6.537, -4.608], [-2.179, 2.179, -4.608], [-2.179, 6.537, -4.608], [-4.358, 2.179, -3.064], [-4.358, 6.537, -3.064], [-4.358, 10.896, -3.064], [0.0, 2.179, -3.064], [0.0, 6.537, -3.064], [-4.358, 4.358, -1.532], [-4.358, 8.716, -1.532], [0.0, 0.0, -1.532], [0.0, 4.358, -1.532], [0.0, 8.716, -1.532], [-6.537, 4.358, 0.0], [2.179, 4.358, 0.0], [2.179, 8.716, 0.0], [-2.179, 4.358, 0.0], [-2.179, 8.716, 0.0], [-2.179, 10.896, 1.544], [-6.537, 6.537, 1.544], [2.179, 6.537, 1.544], [-2.179, 2.179, 1.544], [-2.179, 6.537, 1.544], [-4.358, 2.179, 3.088], [-4.358, 6.537, 3.088], [-4.358, 10.896, 3.088], [0.0, 2.179, 3.088], [0.0, 6.537, 3.088], [-4.358, 4.358, 4.62], [-4.358, 8.716, 4.62], [0.0, 0.0, 4.62], [0.0, 4.358, 4.62], [0.0, 8.716, 4.62], [-6.537, 4.358, 6.152], [2.179, 4.358, 6.152], [2.179, 8.716, 6.152], [-2.179, 4.358, 6.152], [-2.179, 8.716, 6.152], [-2.138, 10.858, 7.684], [-6.47, 6.546, 7.712], [2.188, 6.569, 7.647], [-2.213, 2.17, 7.704], [-2.324, 6.539, 7.732], [-0.048, 6.565, 9.081], [-4.34, 10.889, 9.163], [0.014, 2.193, 9.166], [-0.004, 10.831, 9.307], [-4.418, 6.617, 9.499], [-7.713, 4.37, 10.246], [0.762, 4.41, 10.394], [-5.238, 4.266, 10.701], [-5.371, 8.968, 10.772], [0.04, 8.567, 10.849], [-2.21, 8.803, 12.742], [-0.848, 4.549, 12.782], [-2.412, 1.432, 12.808], [-8.136, 4.288, 12.901], [-6.642, 7.323, 12.919], [-5.262, 10.23, 13.138], [-5.156, 3.072, 13.142], [0.649, 7.37, 13.155], [-3.793, 5.776, 13.215], [-4.437, 8.04, 14.544], [-0.156, 2.244, 14.535], [-1.585, 6.625, 14.56], [-3.003, 10.917, 14.57], [1.3, 5.138, 14.61], [-2.957, 3.67, 14.594], [2.786, 8.067, 14.611], [-5.972, 5.151, 14.623], [-0.139, 9.539, 14.634], [-5.19, 10.222, 16.05], [-6.663, 7.327, 16.055], [-0.841, 4.419, 16.065], [0.59, 7.34, 16.07], [-3.738, 5.884, 16.071], [-2.286, 1.528, 16.069], [-5.204, 2.969, 16.068], [-2.303, 8.781, 16.076], [-8.116, 4.422, 16.082], [-4.479, 8.056, 17.638], [-0.121, 2.244, 17.638], [-1.574, 6.604, 17.648], [-3.031, 10.959, 17.649], [1.335, 5.148, 17.649], [-3.026, 3.701, 17.652], [2.784, 8.051, 17.655], [-5.932, 5.151, 17.654], [-0.123, 9.508, 17.666], [-3.754, 5.878, 19.186], [-0.847, 4.426, 19.186], [-6.658, 7.33, 19.181], [-5.206, 2.973, 19.186], [-2.301, 1.519, 19.19], [-8.112, 4.423, 19.19], [-2.301, 8.784, 19.194], [0.607, 7.329, 19.188], [-5.208, 10.235, 19.182], [-5.933, 5.152, 20.746], [-3.027, 3.698, 20.751], [-0.123, 2.246, 20.747], [-3.028, 10.963, 20.753], [-0.122, 9.509, 20.762], [2.782, 8.057, 20.755], [-4.48, 8.059, 20.747], [-1.573, 6.606, 20.753], [1.33, 5.153, 20.75], [-8.115, 4.426, 22.316], [-5.207, 2.972, 22.314], [-2.304, 1.518, 22.322], [-5.207, 10.241, 22.314], [-2.3, 8.787, 22.324], [0.603, 7.334, 22.323], [-6.659, 7.334, 22.304], [-3.751, 5.882, 22.31], [-0.849, 4.427, 22.31]]}, "structure_relaxed_in_r2scan": {"lattice_angstrom": [[4.358, 8.716, 0.0], [-8.716, 4.358, 0.0], [1.504, -1.23, 40.546]], "species": ["W", "W", "W", "W", "W", "W", "W", "W", "W", "W", "W", "W", "W", "W", "W", "W", "W", "W", "W", "W", "W", "W", "W", "W", "W", "W", "W", "Al", "Al", "Al", "Al", "Sb", "Sb", "Sb", "Sb", "Sb", "Al", "Al", "Sb", "Sb", "Sb", "Sb", "Sb", "Ga", "Ga", "Ga", "Ga", "Ga", "Sb", "Sb", "Sb", "Sb", "Sb", "Al", "Al", "Al", "Al", "Al", "Sb", "Sb", "Sb", "Sb", "Sb", "Ga", "Ga", "Ga", "Ga", "Ga", "Sb", "Sb", "Sb", "Sb", "Sb", "Al", "Al", "Al", "Al", "Al", "Sb", "Sb", "Sb", "Sb", "Sb", "Ga", "Ga", "Ga", "Ga", "Ga", "Sb", "Sb", "Sb", "Sb", "Sb", "Al", "Al", "Al", "Al", "Al", "Sb", "Sb", "Sb", "Sb", "Sb", "Ga", "Ga", "Ga", "Ga", "Ga", "Sb", "Sb", "Sb", "Sb", "Sb", "Al", "Al", "Al", "Al", "W", "W", "W", "W", "W", "W", "W", "W", "W", "W", "W", "W", "W", "W", "W", "W", "W", "W", "W", "W", "W", "W", "W", "W", "W", "W", "W", "W", "W", "W", "W", "W", "W", "W", "W", "W", "W", "W", "W", "W", "W", "W", "W", "W", "W", "W", "W", "W", "W", "W", "W", "W", "W", "W"], "cartesian_positions_angstrom": [[-7.435, 6.378, -16.716], [-1.633, 3.47, -16.715], [-0.177, 6.382, -16.706], [-5.983, 9.286, -16.709], [-4.532, 4.92, -16.695], [-3.08, 7.834, -16.691], [-4.534, 12.182, -16.707], [1.272, 9.285, -16.692], [-1.626, 10.732, -16.667], [-2.339, 5.656, -15.119], [-5.258, 7.104, -15.125], [0.556, 4.21, -15.131], [-0.905, 1.292, -15.129], [-6.706, 4.183, -15.107], [1.998, 7.106, -15.108], [-3.818, 2.728, -15.096], [-3.801, 10.017, -15.098], [-0.902, 8.555, -15.084], [-7.436, 6.388, -13.72], [-1.59, 3.473, -13.708], [-0.155, 6.359, -13.664], [-3.068, 7.814, -13.659], [-4.568, 4.908, -13.677], [-6.024, 9.294, -13.673], [-4.508, 12.224, -13.698], [1.26, 9.252, -13.635], [-1.671, 10.756, -13.487], [-3.944, 9.958, -12.161], [-3.72, 2.685, -12.145], [-5.208, 7.163, -12.126], [-0.942, 1.375, -12.132], [-2.473, 5.476, -12.01], [2.207, 7.126, -11.856], [-0.933, 8.522, -11.908], [0.625, 4.037, -11.851], [-6.766, 4.425, -11.872], [-1.808, 10.86, -10.584], [-2.167, 6.871, -9.795], [-4.203, 10.768, -9.341], [-0.665, 2.067, -9.332], [-4.747, 6.673, -9.276], [-3.772, 2.235, -9.222], [0.287, 6.478, -9.104], [-4.351, 4.421, -7.742], [-4.377, 8.743, -7.667], [-0.011, -0.038, -7.783], [-0.042, 4.265, -7.691], [0.035, 8.691, -7.662], [-6.537, 4.358, -6.152], [2.179, 4.358, -6.152], [2.179, 8.716, -6.152], [-2.179, 4.358, -6.152], [-2.179, 8.716, -6.152], [-2.179, 10.896, -4.608], [-6.537, 6.537, -4.608], [2.179, 6.537, -4.608], [-2.179, 2.179, -4.608], [-2.179, 6.537, -4.608], [-4.358, 2.179, -3.064], [-4.358, 6.537, -3.064], [-4.358, 10.896, -3.064], [0.0, 2.179, -3.064], [0.0, 6.537, -3.064], [-4.358, 4.358, -1.532], [-4.358, 8.716, -1.532], [0.0, 0.0, -1.532], [0.0, 4.358, -1.532], [0.0, 8.716, -1.532], [-6.537, 4.358, 0.0], [2.179, 4.358, 0.0], [2.179, 8.716, 0.0], [-2.179, 4.358, 0.0], [-2.179, 8.716, 0.0], [-2.179, 10.896, 1.544], [-6.537, 6.537, 1.544], [2.179, 6.537, 1.544], [-2.179, 2.179, 1.544], [-2.179, 6.537, 1.544], [-4.358, 2.179, 3.088], [-4.358, 6.537, 3.088], [-4.358, 10.896, 3.088], [0.0, 2.179, 3.088], [0.0, 6.537, 3.088], [-4.358, 4.358, 4.62], [-4.358, 8.716, 4.62], [0.0, 0.0, 4.62], [0.0, 4.358, 4.62], [0.0, 8.716, 4.62], [-6.537, 4.358, 6.152], [2.179, 4.358, 6.152], [2.179, 8.716, 6.152], [-2.179, 4.358, 6.152], [-2.179, 8.716, 6.152], [-2.111, 10.863, 7.68], [-6.491, 6.547, 7.723], [2.195, 6.572, 7.637], [-2.199, 2.17, 7.712], [-2.342, 6.537, 7.729], [-0.056, 6.536, 9.052], [-4.321, 10.932, 9.131], [0.009, 2.21, 9.213], [0.016, 10.808, 9.336], [-4.428, 6.651, 9.524], [-7.707, 4.387, 10.281], [0.795, 4.434, 10.428], [-5.213, 4.27, 10.724], [-5.321, 9.044, 10.756], [0.062, 8.51, 10.832], [-2.226, 8.822, 12.765], [-0.85, 4.548, 12.792], [-2.428, 1.426, 12.802], [-8.169, 4.261, 12.922], [-6.627, 7.324, 12.913], [-5.277, 10.218, 13.101], [-5.144, 3.078, 13.131], [0.647, 7.374, 13.105], [-3.809, 5.75, 13.19], [-4.458, 8.03, 14.604], [-0.142, 2.247, 14.594], [-1.593, 6.625, 14.598], [-3.006, 10.926, 14.63], [1.302, 5.128, 14.641], [-2.976, 3.675, 14.651], [2.771, 8.063, 14.659], [-5.982, 5.144, 14.663], [-0.144, 9.538, 14.669], [-5.206, 10.21, 16.065], [-6.667, 7.321, 16.069], [-0.851, 4.424, 16.072], [0.58, 7.334, 16.076], [-3.752, 5.873, 16.084], [-2.294, 1.521, 16.078], [-5.202, 2.972, 16.09], [-2.312, 8.766, 16.074], [-8.12, 4.415, 16.083], [-4.486, 8.052, 17.656], [-0.126, 2.244, 17.652], [-1.578, 6.597, 17.66], [-3.032, 10.956, 17.658], [1.325, 5.146, 17.655], [-3.034, 3.694, 17.671], [2.777, 8.049, 17.66], [-5.934, 5.146, 17.671], [-0.128, 9.503, 17.67], [-3.757, 5.874, 19.196], [-0.849, 4.419, 19.191], [-6.664, 7.323, 19.185], [-5.211, 2.967, 19.2], [-2.301, 1.512, 19.193], [-8.117, 4.419, 19.19], [-2.307, 8.778, 19.19], [0.599, 7.326, 19.194], [-5.212, 10.228, 19.191], [-5.937, 5.147, 20.753], [-3.029, 3.692, 20.76], [-0.126, 2.241, 20.748], [-3.033, 10.956, 20.749], [-0.124, 9.504, 20.765], [2.778, 8.052, 20.755], [-4.486, 8.053, 20.749], [-1.578, 6.6, 20.757], [1.327, 5.148, 20.75], [-8.12, 4.419, 22.314], [-5.21, 2.962, 22.324], [-2.31, 1.512, 22.321], [-5.212, 10.235, 22.321], [-2.302, 8.778, 22.319], [0.6, 7.324, 22.326], [-6.663, 7.332, 22.308], [-3.752, 5.872, 22.315], [-0.852, 4.42, 22.318]]}}, {"contact_face": "(211)", "contact_strains_percent": [5.9, -2.8], "area_angstrom2": 76.0, "formula": "Al22Ga16Sb32W62", "electron_barrier_eV": 0.3, "hole_barrier_eV": 0.54, "interface_energy_J_per_m2": 1.79, "rough_electron_barriers_at_the_semiconductors_upper_and_lower_faces_from_the_field_in_its_middle_eV": [0.46, 0.15], "depth_of_the_deepest_atom_whose_bonding_differs_from_the_bulks_angstrom": 4.4, "k_mesh": [4, 4, 1], "largest_force_eV_per_angstrom": 0.073, "relaxation_settled": true, "thickest_mixed_layer_angstrom": 0.4, "contact_atoms": 62, "contact_atoms_over_3.6_angstrom_from_the_semiconductors": 36, "structure_from_the_learned_potential": {"lattice_angstrom": [[8.716, 0.0, 0.0], [0.0, 8.716, 0.0], [-3.241, 0.291, 38.788]], "species": ["W", "W", "W", "W", "W", "W", "W", "W", "W", "W", "W", "W", "W", "W", "W", "W", "W", "W", "Al", "Al", "Al", "Al", "W", "Al", "Sb", "Sb", "Sb", "Sb", "Ga", "Ga", "Ga", "Ga", "Sb", "Sb", "Sb", "Sb", "Al", "Al", "Al", "Al", "Sb", "Sb", "Sb", "Sb", "Ga", "Ga", "Ga", "Ga", "Sb", "Sb", "Sb", "Sb", "Al", "Al", "Al", "Al", "Sb", "Sb", "Sb", "Sb", "Ga", "Ga", "Ga", "Ga", "Sb", "Sb", "Sb", "Sb", "Al", "Al", "Al", "Al", "Sb", "Sb", "Sb", "Sb", "Ga", "Ga", "Ga", "Ga", "Sb", "Sb", "Sb", "Sb", "Al", "Al", "Al", "Al", "Al", "W", "W", "W", "W", "W", "W", "W", "W", "W", "W", "W", "W", "W", "W", "W", "W", "W", "W", "W", "W", "W", "W", "W", "W", "W", "W", "W", "W", "W", "W", "W", "W", "W", "W", "W", "W", "W", "W", "W", "W", "W", "W", "W"], "cartesian_positions_angstrom": [[6.202, 1.644, -14.62], [6.202, 6.013, -14.62], [3.301, 1.651, -14.593], [3.299, 6.016, -14.592], [0.398, 1.637, -14.607], [0.399, 6.026, -14.603], [8.101, 3.827, -13.427], [2.29, 3.834, -13.377], [5.212, 8.193, -13.343], [5.174, 3.833, -13.334], [2.314, 8.195, -13.335], [8.11, 8.188, -13.311], [7.186, 1.676, -12.093], [7.196, 5.936, -12.079], [1.396, 1.627, -12.037], [4.351, 1.642, -12.015], [1.404, 6.079, -12.019], [4.358, 6.048, -12.007], [0.386, 3.874, -11.12], [3.107, 3.91, -10.944], [6.197, 8.168, -10.883], [6.06, 3.791, -10.848], [0.229, 8.261, -10.79], [2.888, 8.229, -10.775], [8.435, 5.95, -9.508], [8.402, 1.944, -9.478], [4.413, 2.437, -9.139], [4.542, 6.81, -9.166], [0.031, -0.289, -7.904], [0.007, 4.064, -7.663], [4.345, 0.208, -7.591], [4.355, 4.613, -7.626], [6.537, 8.716, -6.152], [6.537, 4.358, -6.152], [2.179, 0.0, -6.152], [2.179, 4.358, -6.152], [6.537, 6.537, -4.608], [6.537, 2.179, -4.608], [2.179, 6.537, -4.608], [2.179, 2.179, -4.608], [8.716, 6.537, -3.064], [0.0, 2.179, -3.064], [4.358, 6.537, -3.064], [4.358, 2.179, -3.064], [0.0, 0.0, -1.532], [0.0, 4.358, -1.532], [4.358, 0.0, -1.532], [4.358, 4.358, -1.532], [6.537, 8.716, 0.0], [6.537, 4.358, 0.0], [2.179, 0.0, 0.0], [2.179, 4.358, 0.0], [6.537, 6.537, 1.544], [6.537, 2.179, 1.544], [2.179, 6.537, 1.544], [2.179, 2.179, 1.544], [8.716, 6.537, 3.088], [0.0, 2.179, 3.088], [4.358, 6.537, 3.088], [4.358, 2.179, 3.088], [0.0, 0.0, 4.62], [0.0, 4.358, 4.62], [4.358, 0.0, 4.62], [4.358, 4.358, 4.62], [6.537, 8.716, 6.152], [6.537, 4.358, 6.152], [2.179, 0.0, 6.152], [2.179, 4.358, 6.152], [6.502, 6.536, 7.698], [6.509, 2.175, 7.675], [2.196, 6.541, 7.694], [2.195, 2.182, 7.682], [8.704, 2.178, 9.176], [-0.006, 6.536, 9.201], [4.36, 2.173, 9.263], [4.346, 6.535, 9.3], [0.015, 4.34, 10.708], [0.048, 0.018, 10.708], [4.361, 4.329, 10.828], [4.365, 0.023, 10.839], [6.598, 4.556, 12.35], [2.118, 4.223, 12.359], [6.628, 0.17, 12.359], [2.134, 8.485, 12.372], [8.066, 6.356, 13.952], [2.21, 1.976, 13.99], [5.068, 1.96, 14.026], [4.951, 6.302, 14.032], [7.917, 1.987, 14.054], [2.15, 6.334, 14.124], [6.734, 4.116, 15.178], [6.738, 8.453, 15.194], [0.981, 4.143, 15.196], [0.984, 8.479, 15.216], [3.913, 4.095, 15.276], [3.923, 8.491, 15.285], [5.908, 6.293, 16.503], [0.069, 6.294, 16.5], [2.959, 1.939, 16.503], [5.914, 1.935, 16.511], [2.984, 6.298, 16.531], [0.065, 1.938, 16.52], [4.875, 4.114, 17.759], [4.875, 8.474, 17.764], [1.964, 4.118, 17.767], [7.794, 4.117, 17.771], [1.965, 8.478, 17.77], [7.794, 8.476, 17.774], [6.828, 1.938, 19.049], [6.834, 6.297, 19.048], [3.923, 1.938, 19.046], [3.93, 6.297, 19.059], [1.015, 1.939, 19.045], [1.02, 6.298, 19.036], [5.858, 8.478, 20.337], [5.855, 4.117, 20.335], [2.949, 8.478, 20.341], [2.943, 4.118, 20.332], [0.042, 8.478, 20.336], [0.041, 4.118, 20.334], [4.899, 6.3, 21.607], [4.9, 1.938, 21.611], [1.987, 6.299, 21.62], [1.988, 1.94, 21.618], [7.804, 6.299, 21.616], [7.804, 1.941, 21.617], [3.91, 4.12, 22.883], [3.92, 8.476, 22.904], [1.012, 4.122, 22.909], [1.012, 8.479, 22.904], [6.831, 4.122, 22.899], [6.824, 8.479, 22.918]]}, "structure_relaxed_in_r2scan": {"lattice_angstrom": [[8.716, 0.0, 0.0], [0.0, 8.716, 0.0], [-3.227, 0.364, 38.806]], "species": ["W", "W", "W", "W", "W", "W", "W", "W", "W", "W", "W", "W", "W", "W", "W", "W", "W", "W", "Al", "Al", "Al", "Al", "W", "Al", "Sb", "Sb", "Sb", "Sb", "Ga", "Ga", "Ga", "Ga", "Sb", "Sb", "Sb", "Sb", "Al", "Al", "Al", "Al", "Sb", "Sb", "Sb", "Sb", "Ga", "Ga", "Ga", "Ga", "Sb", "Sb", "Sb", "Sb", "Al", "Al", "Al", "Al", "Sb", "Sb", "Sb", "Sb", "Ga", "Ga", "Ga", "Ga", "Sb", "Sb", "Sb", "Sb", "Al", "Al", "Al", "Al", "Sb", "Sb", "Sb", "Sb", "Ga", "Ga", "Ga", "Ga", "Sb", "Sb", "Sb", "Sb", "Al", "Al", "Al", "Al", "Al", "W", "W", "W", "W", "W", "W", "W", "W", "W", "W", "W", "W", "W", "W", "W", "W", "W", "W", "W", "W", "W", "W", "W", "W", "W", "W", "W", "W", "W", "W", "W", "W", "W", "W", "W", "W", "W", "W", "W", "W", "W", "W", "W"], "cartesian_positions_angstrom": [[6.205, 1.659, -14.642], [6.21, 6.019, -14.643], [3.316, 1.658, -14.625], [3.313, 6.016, -14.621], [0.406, 1.646, -14.63], [0.413, 6.031, -14.628], [8.086, 3.82, -13.42], [2.298, 3.84, -13.382], [5.225, 8.194, -13.358], [5.178, 3.834, -13.334], [2.324, 8.201, -13.374], [8.113, 8.192, -13.319], [7.188, 1.64, -12.124], [7.229, 5.968, -12.12], [1.44, 1.612, -12.083], [4.379, 1.638, -12.039], [1.432, 6.09, -12.091], [4.384, 6.066, -12.026], [0.493, 3.88, -11.162], [3.189, 3.918, -10.974], [6.2, 8.166, -10.898], [6.178, 3.817, -10.894], [0.248, 8.294, -10.789], [2.915, 8.229, -10.81], [8.482, 5.935, -9.581], [8.422, 1.993, -9.522], [4.498, 2.397, -9.178], [4.571, 6.767, -9.19], [0.074, -0.274, -7.921], [-0.01, 4.081, -7.647], [4.347, 0.169, -7.612], [4.35, 4.569, -7.655], [6.537, 8.716, -6.152], [6.537, 4.358, -6.152], [2.179, 0.0, -6.152], [2.179, 4.358, -6.152], [6.537, 6.537, -4.608], [6.537, 2.179, -4.608], [2.179, 6.537, -4.608], [2.179, 2.179, -4.608], [8.716, 6.537, -3.064], [0.0, 2.179, -3.064], [4.358, 6.537, -3.064], [4.358, 2.179, -3.064], [0.0, 0.0, -1.532], [0.0, 4.358, -1.532], [4.358, 0.0, -1.532], [4.358, 4.358, -1.532], [6.537, 8.716, 0.0], [6.537, 4.358, 0.0], [2.179, 0.0, 0.0], [2.179, 4.358, 0.0], [6.537, 6.537, 1.544], [6.537, 2.179, 1.544], [2.179, 6.537, 1.544], [2.179, 2.179, 1.544], [8.716, 6.537, 3.088], [0.0, 2.179, 3.088], [4.358, 6.537, 3.088], [4.358, 2.179, 3.088], [0.0, 0.0, 4.62], [0.0, 4.358, 4.62], [4.358, 0.0, 4.62], [4.358, 4.358, 4.62], [6.537, 8.716, 6.152], [6.537, 4.358, 6.152], [2.179, 0.0, 6.152], [2.179, 4.358, 6.152], [6.502, 6.533, 7.712], [6.528, 2.173, 7.688], [2.206, 6.535, 7.712], [2.208, 2.176, 7.704], [8.715, 2.153, 9.197], [-0.005, 6.514, 9.208], [4.382, 2.152, 9.28], [4.354, 6.512, 9.329], [0.027, 4.324, 10.721], [0.044, -0.02, 10.727], [4.373, 4.298, 10.882], [4.378, 0.002, 10.888], [6.642, 4.397, 12.402], [2.109, 4.289, 12.392], [6.659, -0.01, 12.406], [2.124, 8.54, 12.405], [8.051, 6.405, 13.998], [2.169, 2.047, 14.046], [4.948, 2.026, 14.128], [4.874, 6.376, 14.099], [7.895, 2.042, 14.098], [2.127, 6.402, 14.129], [6.703, 4.219, 15.228], [6.695, 8.545, 15.236], [0.964, 4.242, 15.25], [0.966, 8.539, 15.26], [3.871, 4.188, 15.34], [3.879, 8.564, 15.342], [5.898, 6.38, 16.532], [0.048, 6.384, 16.53], [2.961, 2.025, 16.542], [5.925, 2.026, 16.527], [2.979, 6.384, 16.546], [0.069, 2.024, 16.537], [4.86, 4.203, 17.81], [4.863, 8.562, 17.815], [1.946, 4.205, 17.803], [7.778, 4.201, 17.795], [1.95, 8.56, 17.807], [7.777, 8.567, 17.792], [6.831, 2.025, 19.068], [6.824, 6.381, 19.07], [3.927, 2.021, 19.056], [3.936, 6.381, 19.076], [1.018, 2.023, 19.063], [1.02, 6.384, 19.046], [5.862, 8.565, 20.358], [5.855, 4.202, 20.359], [2.943, 8.563, 20.366], [2.936, 4.2, 20.356], [0.039, 8.563, 20.356], [0.035, 4.199, 20.354], [4.91, 6.385, 21.624], [4.915, 2.023, 21.626], [2.003, 6.379, 21.627], [2.006, 2.024, 21.621], [7.818, 6.379, 21.627], [7.822, 2.025, 21.63], [3.924, 4.204, 22.904], [3.932, 8.56, 22.915], [1.023, 4.208, 22.926], [1.031, 8.563, 22.918], [6.83, 4.202, 22.916], [6.838, 8.557, 22.939]]}}, {"contact_face": "(100)", "contact_strains_percent": [-2.8, -2.8], "area_angstrom2": 38.0, "formula": "Al9Ga8Sb16W33", "electron_barrier_eV": 0.78, "hole_barrier_eV": 0.06, "interface_energy_J_per_m2": 1.81, "rough_electron_barriers_at_the_semiconductors_upper_and_lower_faces_from_the_field_in_its_middle_eV": [1.12, 0.45], "depth_of_the_deepest_atom_whose_bonding_differs_from_the_bulks_angstrom": 4.6, "k_mesh": [4, 4, 1], "largest_force_eV_per_angstrom": 0.084, "relaxation_settled": true, "thickest_mixed_layer_angstrom": 0.0, "contact_atoms": 33, "contact_atoms_over_3.6_angstrom_from_the_semiconductors": 20, "structure_from_the_learned_potential": {"lattice_angstrom": [[4.358, 4.358, 0.0], [-4.358, 4.358, 0.0], [0.008, -2.336, 38.105]], "species": ["W", "W", "W", "W", "W", "W", "W", "W", "W", "W", "W", "W", "W", "Al", "Sb", "Sb", "Ga", "Ga", "Sb", "Sb", "Al", "Al", "Sb", "Sb", "Ga", "Ga", "Sb", "Sb", "Al", "Al", "Sb", "Sb", "Ga", "Ga", "Sb", "Sb", "Al", "Al", "Sb", "Sb", "Ga", "Ga", "Sb", "Sb", "Al", "Al", "W", "W", "W", "W", "W", "W", "W", "W", "W", "W", "W", "W", "W", "W", "W", "W", "W", "W", "W", "W"], "cartesian_positions_angstrom": [[0.05, 2.183, -15.159], [-2.129, 4.362, -15.158], [0.05, 6.54, -15.16], [2.229, 4.361, -15.157], [-4.309, 4.364, -13.554], [-2.129, 6.543, -13.554], [-2.129, 2.184, -13.554], [0.049, 4.364, -13.533], [0.052, 6.557, -11.94], [0.051, 2.171, -11.94], [-2.142, 4.362, -11.927], [2.243, 4.363, -11.924], [-4.309, 4.365, -10.372], [0.05, 4.365, -10.325], [-2.123, 2.185, -9.931], [-2.124, 6.54, -9.933], [-0.006, -0.002, -7.76], [-0.003, 4.359, -7.737], [2.179, 4.358, -6.152], [-2.179, 4.358, -6.152], [2.179, 2.179, -4.608], [2.179, 6.537, -4.608], [0.0, 6.537, -3.064], [0.0, 2.179, -3.064], [0.0, 0.0, -1.532], [0.0, 4.358, -1.532], [2.179, 4.358, 0.0], [-2.179, 4.358, 0.0], [2.179, 2.179, 1.544], [2.179, 6.537, 1.544], [0.0, 6.537, 3.088], [0.0, 2.179, 3.088], [0.0, 0.0, 4.62], [0.0, 4.358, 4.62], [2.179, 4.358, 6.152], [-2.179, 4.358, 6.152], [2.182, 2.227, 7.708], [2.178, 6.489, 7.71], [0.006, 2.116, 9.244], [0.002, 6.586, 9.252], [-0.979, 4.351, 10.369], [-3.547, 4.351, 10.757], [2.239, 6.383, 12.882], [0.042, 4.22, 12.978], [0.083, 8.57, 13.213], [-2.11, 6.358, 13.497], [2.235, 4.241, 14.882], [0.022, 2.041, 14.893], [0.113, 6.37, 14.895], [-2.099, 4.15, 14.926], [-2.117, 6.384, 16.467], [0.058, 8.563, 16.482], [0.064, 4.203, 16.499], [2.241, 6.378, 16.508], [2.24, 4.198, 18.105], [0.064, 2.022, 18.105], [0.056, 6.382, 18.104], [-2.12, 4.206, 18.11], [-2.119, 6.382, 19.71], [0.06, 4.202, 19.711], [0.06, 8.561, 19.709], [2.239, 6.381, 19.713], [0.06, 2.024, 21.335], [-2.12, 4.204, 21.341], [2.239, 4.203, 21.34], [0.059, 6.383, 21.332]]}, "structure_relaxed_in_r2scan": {"lattice_angstrom": [[4.358, 4.358, 0.0], [-4.358, 4.358, 0.0], [0.03, -2.35, 38.094]], "species": ["W", "W", "W", "W", "W", "W", "W", "W", "W", "W", "W", "W", "W", "Al", "Sb", "Sb", "Ga", "Ga", "Sb", "Sb", "Al", "Al", "Sb", "Sb", "Ga", "Ga", "Sb", "Sb", "Al", "Al", "Sb", "Sb", "Ga", "Ga", "Sb", "Sb", "Al", "Al", "Sb", "Sb", "Ga", "Ga", "Sb", "Sb", "Al", "Al", "W", "W", "W", "W", "W", "W", "W", "W", "W", "W", "W", "W", "W", "W", "W", "W", "W", "W", "W", "W"], "cartesian_positions_angstrom": [[0.034, 2.186, -15.126], [-2.144, 4.362, -15.122], [0.034, 6.539, -15.125], [2.212, 4.362, -15.122], [-4.324, 4.363, -13.539], [-2.145, 6.542, -13.49], [-2.145, 2.183, -13.491], [0.034, 4.363, -13.527], [0.034, 6.558, -11.9], [0.033, 2.168, -11.9], [-2.167, 4.363, -11.885], [2.233, 4.363, -11.882], [-4.326, 4.362, -10.381], [0.032, 4.363, -10.268], [-2.146, 2.186, -9.881], [-2.146, 6.541, -9.882], [-0.0, 0.002, -7.758], [-0.0, 4.36, -7.725], [2.179, 4.358, -6.152], [-2.179, 4.358, -6.152], [2.179, 2.179, -4.608], [2.179, 6.537, -4.608], [0.0, 6.537, -3.064], [0.0, 2.179, -3.064], [0.0, 0.0, -1.532], [0.0, 4.358, -1.532], [2.179, 4.358, 0.0], [-2.179, 4.358, 0.0], [2.179, 2.179, 1.544], [2.179, 6.537, 1.544], [0.0, 6.537, 3.088], [0.0, 2.179, 3.088], [0.0, 0.0, 4.62], [0.0, 4.358, 4.62], [2.179, 4.358, 6.152], [-2.179, 4.358, 6.152], [2.186, 2.234, 7.696], [2.181, 6.49, 7.696], [0.006, 2.153, 9.227], [0.01, 6.58, 9.244], [-1.073, 4.364, 10.299], [-3.641, 4.377, 10.722], [2.243, 6.35, 12.838], [0.048, 4.202, 12.942], [0.09, 8.576, 13.178], [-2.126, 6.341, 13.509], [2.223, 4.239, 14.876], [-0.0, 2.046, 14.888], [0.126, 6.355, 14.873], [-2.09, 4.118, 14.92], [-2.115, 6.369, 16.454], [0.063, 8.548, 16.46], [0.064, 4.191, 16.511], [2.243, 6.365, 16.518], [2.246, 4.187, 18.099], [0.067, 2.009, 18.097], [0.061, 6.372, 18.101], [-2.118, 4.194, 18.106], [-2.116, 6.37, 19.726], [0.064, 4.19, 19.728], [0.063, 8.549, 19.723], [2.244, 6.369, 19.729], [0.063, 2.012, 21.333], [-2.115, 4.191, 21.354], [2.243, 4.19, 21.352], [0.064, 6.37, 21.333]]}}], "notes_on_the_results": {"notes": ["at hole barriers under −0.03 eV the Fermi level is inside r²SCAN's own valence band, whose holes may hold the barrier up", "the search could add or remove atoms at the chemical potentials given, as if from a reservoir, and the interface energy includes what that gained; had the two crystals been their only source, with pure elements left over or the alloy's proportions shifted, the same cells would give 1.79 J/m², or less if those elements reacted in turn", "along (001) this ordered alloy is a stack of pure planes, and the search tried only three of each face's four endings, so which parent compound's layer meets the contact, and a surplus of up to a plane, may come from that limit or from only a slight preference"]}, "run_times": ["structure search with the learned potential PET-MAD, 4 runs (66 to 171 atoms): 443 to 860 s each on 16 vCPUs (AMD EPYC).", "r²SCAN relaxation in our DFT code, 4 runs (66 to 171 atoms): 55 to 416 s each on 16 vCPUs (AMD EPYC).", "r²SCAN single point in our DFT code (102 atoms): 479 s on 16 vCPUs (AMD EPYC).", "r²SCAN single point in our DFT code (171 atoms): 251 s on 60 vCPUs (AMD EPYC).", "r²SCAN single point in our DFT code, 2 runs (66 to 132 atoms): 56 to 290 s each on 16 vCPUs (AMD EPYC)."]}